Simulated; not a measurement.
{"formula": "HfTi3Sb2", "space_group": "I4mm", "property": "Mössbauer parameters", "of": {"nucleus": "121Sb"}, "method": {"name": "r²SCAN", "program": "dft", "known_error": "In our tests its isomer shifts missed 16 measured ones by 0.5 mm/s on average, and its quadrupole couplings missed 83 measured ones of various elements, three of them Sb's, by 10% in the median."}, "notes": ["The parameters are for atoms at rest. Velocities are for the γ ray of 37.13 keV. The coupling is eQVzz, for the ground level's tabulated quadrupole moment Q of −543 mb (Stone, IAEA, INDC(NDS)-0833, 2021). A site's number counts its element's sites in the structure's order.", "The isomer shift is against InSb, from the density at the nucleus by a straight line that is fitted to the measured shifts of 16 sites. In our tests that line put InSb itself at +0.47 mm/s, and not at zero. How well it ranks similar crystals hasn't been tested.", "Spin–orbit coupling is left out, which can move the gradients at and beside Hf and Sb. In our tests it moved some heavy elements' by next to nothing, and Bi's in Bi₂Se₃ by over half."], "values": {"sites": {"Sb1": {"isomer_shift_mm_per_s": 2.64, "quadrupole_coupling_mm_per_s": -1.18, "Vzz_1e21_V_per_m2": 2.69, "asymmetry": 0, "Vzz_axis": "along c (towards a neighbouring Ti)"}, "Sb2": {"isomer_shift_mm_per_s": 2.45, "quadrupole_coupling_mm_per_s": 1.6, "Vzz_1e21_V_per_m2": -3.64, "asymmetry": 0, "Vzz_axis": "along c (towards a neighbouring Hf)"}}, "mean_isomer_shift_mm_per_s": 2.54}, "structure": {"cell": {"a": 3.941, "c": 15.1}, "sites": [["Hf", "2a", 0, 0, 0], ["Ti", "2a", 0, 0, 0.3513], ["Ti", "4b", 0, 0.5, 0.1774], ["Sb", "2a", 0, 0, 0.5414], ["Sb", "2a", 0, 0, 0.8116]], "relaxed_in": "r²SCAN", "starting_structure": "a calculated one, made by putting other elements into a structure from the Materials Project or the Crystallography Open Database and relaxing it with the learned potential PET-OMat"}, "ground_state": {"method": "r²SCAN", "program": "dft", "energy_above_hull_meV_per_atom": 22, "magnetic_order": "none"}, "notes_on_the_results": {"notes": ["By Löwdin's projections, Sb1's valence shell holds 1.43 s and 3.81 p electrons, of which the p orbital along the axis of Vzz holds 1.29 electrons, and the two across it 1.26 each on average; Sb2's valence shell holds 1.50 s and 3.90 p electrons, of which the p orbital along the axis of Vzz holds 1.32 electrons, and the two across it 1.29 each on average. These counts move charge from anions to cations, so they compare only between sites with like neighbours, and to about 0.03 electron. In our tests an imbalance of under 0.2 electron followed the gradient poorly. In a few test crystals an s electron was worth about −19 mm/s of shift, and a p electron +1."]}, "run_times": {"this_property": ["r²SCAN single point with electric field gradients (6 atoms, 3,456 k-points): 25 s on 16 vCPUs (AMD EPYC).", "r²SCAN single point with electric field gradients (6 atoms, 1,728 k-points): 45 s on 4 vCPUs (AMD EPYC).", "r²SCAN single point (6 atoms, 784 k-points): 30 s on 4 vCPUs (AMD EPYC).", "Together these used 12 vCPU-minutes."]}}